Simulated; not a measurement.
{"material": "amorphous TiO₂", "defect": "interstitial N", "method": "These results are calculated by density functional theory, in the hybrid HSE06 unless a key names another functional. The film is modelled by 6 periodic cells, with no surface, which were chosen from 8 for a low energy and a wide gap. First the learned potential PET-MAD-S 1.6 quenched them from the melt at about 50 K/ps, with springs to keep hot anions from pairing. r²SCAN then aged each by keeping whichever of over 100 local disturbances lowered it, and r²SCAN+rVV10 relaxed it to zero stress. Plain r²SCAN then relaxed its atoms once more. Each site is a random hollow of a cell. The film only relaxes about the defect, and isn't melted or annealed with it, so an impurity that was there during growth may be bonded otherwise. The search can move the defect by a bond or more, and to another place at each charge. Our plane-wave PAW DFT code relaxed each charge at fixed volume and spin, first in r²SCAN (500 eV) from distorted starts and from the neighbouring charges' structures, and then in HSE06 (450 eV) from the best of those, at Γ. Spin–orbit coupling and zero-point motion are left out. Charged cells have Kumagai and Oba's correction, and vertical levels that of Gake et al., both in our own code, with the film's dielectric constants from perturbation theory in r²SCAN, at Γ in one to three of its cells.", "known_error": "In our tests, mostly on vacancies, H and main-group guests in oxides and nitrides, a site's thermodynamic level in HSE06 moved by 0.05 eV in VASP at the same structures (root mean square), by 0.2 in a cell four times as large, and by 0.2 with 60% more starts, which moved a mean of six sites by 0.1. Most hardly moved, and a few by 1 eV or more. Those starts moved HSE06's vertical levels by 0.4 eV, and formation energies in both HSE06 and r²SCAN by 0.2, apart from two sites in Si₃N₄. Where we compared them, HSE06's gaps of such cells lay from about 1.5 eV under measured ones (SiO₂ and AlN) to about 1 over (Nb₂O₅), so whether a level near an edge is in a real film's gap isn't settled.", "check_against_measurements": "In HSE06, eleven vertical levels in amorphous oxides were 0.9 eV from measured absorption, photoemission and detrapping energies (root mean square), which misses our bar of 0.6, though an absorption also has the attraction that these leave out. The error in a change was 1.2 eV, against 2.1 for predicting none. HSE06's thermodynamic levels in two silicate glasses failed against redox potentials in melts: under 80% of pairs were in order, and changes were worse than predicting none. A melt compensates each charge and these cells don't, and the errors follow the defect's charge, by about 1 eV for each unit.", "definitions": "A level is the Fermi level at which two relaxed charges are equal in energy, whatever barrier lies between them. A vertical level keeps the atoms of its first charge, and has no attraction between electron and hole. Each method's edges are its own highest filled and lowest empty levels of the same cell with nothing added. They can be tail states, and they and the film's own traps can lie on the miscoordinated atoms that a fast quench leaves. U is the level at which a charge gains an electron less that at which it loses one. It is given only at sites where every carrier is on or beside the defect, so its mean needn't be the difference of the mean levels. A carrier counts as spread if under about half of it lies in a sphere of 15 atoms' volume. So small a cell can't hold a shallow, hydrogen-like state. A state with no unpaired electron is spin-restricted. Each method has its own state of each charge, which is the lowest that it found, except that one with a spread carrier has to be 0.7 eV lower to count, and one with a carrier trapped elsewhere 0.5 eV. Charges that weren't tried can be lower, as the film itself can trap further carriers. A bond is any contact within 0.45 Å of the covalent radii's sum that no third atom bridges at over 80°. Formation energies have the Fermi level at the method's own valence edge, and exchange atoms with N₂ molecules. They leave out what the glass itself gained, where undoing the defect shows a gain. An atom's spin or share is that in its Voronoi cell.", "charges_tried": ["+1", "0", "−1", "−2", "−3"], "site": "3 of 6", "place_angstrom": [1.1, 9.44, 7.58], "the_host_cells_atoms_by_number_of_bonds_in_r2scan": {"O": {"2": 15, "3": 51, "4": 6}, "Ti": {"5": 11, "6": 23, "7": 2}}, "structure_before_relaxing_made_from_the_r2scan_host": {"lattice_angstrom": [[10.487, 0.106, 0.014], [0.114, 10.981, 0.241], [0.017, 0.239, 10.713]], "positions_angstrom": {"O1": [6.76, 10.45, 10.22], "O2": [5.53, 4.83, 2.28], "O3": [4.77, 5.55, 10.15], "O4": [4.25, 8.07, 8.54], "O5": [6.57, 1.28, 1.33], "O6": [2.35, 3.66, 6.35], "O7": [2.44, 10.53, 4.53], "O8": [7.01, 5.62, 9.1], "O9": [0.89, 9.74, 0.11], "O10": [2.96, 9.18, 2.09], "O11": [5.14, 6.14, 7.32], "O12": [2.54, 11.28, 7.85], "O13": [1.26, 11.02, 2.43], "O14": [10.51, 5.24, 1.99], "O15": [5.25, 8.4, 5.93], "O16": [8.03, 5.24, 6.68], "O17": [10.33, 3.77, 10.89], "O18": [1.51, 1.32, -0.18], "O19": [10.34, 4.93, 7.31], "O20": [3.52, 6.74, 1.22], "O21": [10.3, 7.32, 6.8], "O22": [0.78, 2.41, 7.95], "O23": [7.03, 9.34, 4.1], "O24": [3.74, 6.77, 4.85], "O25": [6.07, 3.58, 7.82], "O26": [4.7, 3.18, 0.64], "O27": [0.74, 2.7, 3.22], "O28": [9.84, 6.08, 9.46], "O29": [2.83, 9.12, 6.83], "O30": [0.33, 7.08, 0.6], "O31": [8.21, 10.33, 1.95], "O32": [8.21, 3.77, 2.57], "O33": [4.35, 1.87, 6.59], "O34": [9.52, 1.55, 1.7], "O35": [2.28, 6.34, 6.64], "O36": [9.49, 0.78, 10.05], "O37": [1.32, 7.17, 3.48], "O38": [3.7, 0.89, 0.93], "O39": [1.83, 5.41, 9.43], "O40": [3.73, 10.24, 10.18], "O41": [3.15, 4.97, 3.31], "O42": [10.23, 10.97, 6.58], "O43": [1.46, 1.49, 5.5], "O44": [0.58, 9.13, 5.17], "O45": [6.75, 1.93, 5.93], "O46": [3.51, 2.12, 3.72], "O47": [2.32, 4.02, 0.86], "O48": [6.95, 8.31, 8.52], "O49": [8.75, 9.08, 10.48], "O50": [0.47, 4.95, 4.96], "O51": [6.54, 6.06, 4.81], "O52": [5.69, 9.83, 1.75], "O53": [7.14, 3.56, 0.11], "O54": [5.52, 7.39, 3.0], "O55": [8.14, 7.61, 2.1], "O56": [1.34, 7.93, 8.83], "O57": [5.59, 1.83, 9.49], "O58": [9.43, 2.62, 5.8], "O59": [5.1, 4.12, 5.14], "O60": [5.49, 11.17, 4.68], "O61": [5.88, 7.73, 0.26], "O62": [5.42, 10.62, 7.65], "O63": [3.34, 3.02, 9.01], "O64": [6.24, 2.22, 3.41], "O65": [7.73, 0.83, 7.91], "O66": [9.6, 9.26, 8.29], "O67": [8.37, 7.79, 5.57], "O68": [8.86, 3.25, 8.81], "O69": [8.22, 0.63, 4.18], "O70": [10.38, 9.05, 2.5], "O71": [9.11, 6.4, 3.88], "O72": [7.87, 10.01, 6.6], "Ti73": [10.1, 7.09, 2.41], "Ti74": [6.88, 0.27, 3.06], "Ti75": [0.61, 5.41, 10.81], "Ti76": [2.98, 2.71, 10.76], "Ti77": [8.49, 1.1, 5.98], "Ti78": [5.48, 0.38, 0.22], "Ti79": [4.95, 5.67, 3.89], "Ti80": [7.42, 7.51, 3.91], "Ti81": [9.43, 6.11, 5.74], "Ti82": [3.8, 7.49, 6.71], "Ti83": [4.58, 8.16, 1.65], "Ti84": [1.9, 1.37, 3.67], "Ti85": [1.07, 6.27, 8.04], "Ti86": [3.83, 9.94, 8.34], "Ti87": [7.85, 9.9, 8.75], "Ti88": [0.51, 3.39, 6.18], "Ti89": [2.47, 10.56, 0.81], "Ti90": [1.44, 9.22, 3.44], "Ti91": [6.04, 1.59, 7.64], "Ti92": [1.59, 10.61, 6.23], "Ti93": [5.01, 2.14, 4.78], "Ti94": [0.11, 8.61, 9.93], "Ti95": [6.15, 4.94, 6.49], "Ti96": [5.8, 7.1, 9.22], "Ti97": [2.7, 2.28, 7.46], "Ti98": [3.92, 4.97, 1.14], "Ti99": [9.79, -0.08, 1.13], "Ti100": [6.17, 9.84, 5.77], "Ti101": [9.58, 9.05, 6.4], "Ti102": [9.91, 3.35, 2.09], "Ti103": [5.78, 3.96, 9.72], "Ti104": [6.61, 3.27, 1.87], "Ti105": [2.11, 5.84, 4.5], "Ti106": [8.69, 4.97, 8.52], "Ti107": [7.34, 8.94, 0.95], "Ti108": [10.29, 2.3, 9.58], "N109": [1.1, 9.44, 7.58]}}, "gap_in_hse06_ev": 4.27, "gap_in_r2scan_ev": 3.01, "levels": [{"charges": "+1/0", "above_valence_edge_in_hse06_ev": 2.49, "below_conduction_edge_in_hse06_ev": 1.78, "above_valence_edge_in_r2scan_ev": 1.61}, {"charges": "0/−1", "above_valence_edge_in_hse06_ev": 2.69, "below_conduction_edge_in_hse06_ev": 1.58, "above_valence_edge_in_r2scan_ev": 2.08}, {"charges": "−1/−2", "above_valence_edge_in_hse06_ev": 3.63, "below_conduction_edge_in_hse06_ev": 0.64, "above_valence_edge_in_r2scan_ev": 2.72, "notes_on_hse06": ["Here the spin changes on the atoms beside the N, and hardly on the N itself."]}, {"charges": "−2/−3", "above_valence_edge_in_hse06_ev": 2.38, "below_conduction_edge_in_hse06_ev": 1.89, "above_valence_edge_in_r2scan_ev": 1.55, "notes_on_hse06": ["Here the spin changes on the atoms beside the N, and hardly on the N itself."]}, {"charges": "−1/−3", "above_valence_edge_in_hse06_ev": 3.0, "below_conduction_edge_in_hse06_ev": 1.27, "above_valence_edge_in_r2scan_ev": 2.13}], "vertical_levels": [{"from_charge": "0", "to_charge": "+1", "above_valence_edge_in_hse06_ev": 0.96, "below_conduction_edge_in_hse06_ev": 3.3}, {"from_charge": "−1", "to_charge": "0", "above_valence_edge_in_hse06_ev": 0.92, "below_conduction_edge_in_hse06_ev": 3.35}, {"from_charge": "−2", "to_charge": "−1", "above_valence_edge_in_hse06_ev": 2.87, "below_conduction_edge_in_hse06_ev": 1.4}, {"from_charge": "−3", "to_charge": "−2", "above_valence_edge_in_hse06_ev": 1.28, "below_conduction_edge_in_hse06_ev": 2.99}], "u_by_charge_in_hse06_ev": {"0": 0.2, "−1": 0.94, "−2": -1.25}, "states_in_hse06": [{"charge": "+1", "unpaired_electrons": 0, "carriers": "on or beside the defect", "lowest_of_the_charges_tried_at_fermi_levels": "below 2.49 eV", "formation_energy_in_hse06_ev": 1.09, "formation_energy_in_r2scan_ev": 1.69, "correction_included_in_hse06_ev": 0.12, "bonds_of_the_added_N": "O at 1.38, O at 1.41, Ti at 2.11, Ti at 2.25 Å", "new_bonds_between_anions": ["O29–N109 at 1.41 Å", "O56–N109 at 1.38 Å"], "other_minima": [{"uncorrected_energy_over_this_in_hse06_ev": 0.05, "unpaired_electrons": 0}], "unpaired_electrons_tried_in_either_method": [0, 2], "starts": {"HSE06": 2, "r²SCAN": 22}, "largest_force_ev_per_angstrom": 0.042, "relaxed_positions_of_atoms_that_moved_over_0.15_angstrom": {"O6": [2.14, 3.6, 6.32], "O12": [2.72, 11.26, 7.62], "O15": [5.02, 8.52, 5.96], "O18": [1.51, 1.31, -0.01], "O19": [10.34, 4.85, 7.13], "O22": [0.81, 2.12, 8.18], "O27": [0.63, 2.77, 3.57], "O28": [9.9, 5.99, 9.35], "O29": [2.63, 8.87, 6.88], "O34": [9.62, 1.6, 1.82], "O50": [0.47, 5.06, 4.8], "O56": [1.39, 7.98, 8.66], "Ti82": [3.91, 7.28, 6.74], "Ti85": [1.01, 6.04, 7.89], "Ti88": [0.5, 3.29, 5.55], "Ti92": [1.46, 10.54, 6.31], "Ti97": [2.53, 2.22, 7.43], "N109": [1.83, 9.12, 8.02]}}, {"charge": "0", "unpaired_electrons": 1, "carriers": "on or beside the defect", "lowest_of_the_charges_tried_at_fermi_levels": "above 2.49 eV and below 2.69 eV", "formation_energy_in_hse06_ev": 3.58, "formation_energy_in_r2scan_ev": 3.3, "bonds_of_the_added_N": "O at 1.30, Ti at 1.95, Ti at 2.18 Å", "new_bonds_between_anions": ["O56–N109 at 1.30 Å"], "atoms_with_most_spin": [{"atom": "N109", "spin": 0.66}, {"atom": "O56", "spin": 0.27, "from_the_added_atom_angstrom": 1.3, "bonds": "N at 1.30, Ti at 1.97, Ti at 2.15 Å"}], "other_minima": [{"uncorrected_energy_over_this_in_hse06_ev": 0.54, "unpaired_electrons": 1}], "unpaired_electrons_tried_in_either_method": [1, 3], "starts": {"HSE06": 2, "r²SCAN": 26}, "largest_force_ev_per_angstrom": 0.023, "relaxed_positions_of_atoms_that_moved_over_0.15_angstrom": {"O6": [2.11, 3.65, 6.43], "O9": [0.84, 9.8, 0.33], "O18": [1.5, 1.35, 0.01], "O19": [10.3, 4.78, 7.11], "O22": [0.79, 2.15, 8.2], "O27": [0.62, 2.79, 3.6], "O28": [9.9, 5.95, 9.34], "O29": [2.91, 9.06, 6.7], "O34": [9.62, 1.61, 1.83], "O39": [1.79, 5.27, 9.32], "O50": [0.47, 5.07, 4.83], "O56": [1.45, 7.72, 8.86], "O63": [3.27, 2.86, 9.0], "Ti85": [1.05, 5.88, 7.82], "Ti86": [3.7, 9.85, 8.41], "Ti88": [0.51, 3.29, 5.58], "Ti97": [2.5, 2.21, 7.47], "N109": [1.77, 8.97, 8.92]}}, {"charge": "−1", "unpaired_electrons": 0, "carriers": "on or beside the defect", "lowest_of_the_charges_tried_at_fermi_levels": "above 2.69 eV and below 3.00 eV", "formation_energy_in_hse06_ev": 6.27, "formation_energy_in_r2scan_ev": 5.38, "correction_included_in_hse06_ev": -0.06, "bonds_of_the_added_N": "O at 1.41, Ti at 1.98, Ti at 2.06, Ti at 2.10 Å", "new_bonds_between_anions": ["O12–N109 at 1.41 Å"], "other_minima": [{"uncorrected_energy_over_this_in_hse06_ev": 0.08, "unpaired_electrons": 0}], "unpaired_electrons_tried_in_either_method": [0, 2], "starts": {"HSE06": 2, "r²SCAN": 25}, "largest_force_ev_per_angstrom": 0.024, "relaxed_positions_of_atoms_that_moved_over_0.15_angstrom": {"O1": [6.9, 10.43, 10.12], "O4": [4.1, 7.87, 8.67], "O5": [6.71, 1.31, 1.28], "O7": [2.42, 10.41, 4.71], "O9": [1.02, 9.77, 0.44], "O10": [3.05, 9.16, 2.4], "O12": [2.64, 11.29, 8.63], "O13": [1.36, 10.98, 2.65], "O14": [10.61, 5.09, 2.22], "O15": [5.03, 8.43, 5.84], "O17": [10.36, 3.72, 11.05], "O18": [1.55, 1.35, 0.01], "O19": [10.34, 5.02, 7.47], "O21": [10.04, 7.38, 7.05], "O22": [0.83, 2.5, 8.15], "O24": [3.55, 6.5, 4.99], "O27": [0.65, 2.54, 3.5], "O28": [9.75, 5.96, 9.68], "O29": [2.84, 9.15, 7.01], "O30": [0.31, 6.94, 0.84], "O34": [9.65, 1.45, 1.67], "O35": [2.18, 6.53, 7.06], "O36": [9.7, 0.63, 10.01], "O38": [3.85, 0.77, 0.69], "O39": [1.77, 5.66, 9.63], "O40": [3.6, 9.59, 10.66], "O41": [3.19, 4.99, 3.1], "O42": [10.08, 10.93, 6.27], "O43": [1.63, 1.29, 5.87], "O44": [0.63, 8.91, 5.37], "O45": [6.72, 2.06, 5.82], "O46": [3.4, 2.09, 3.82], "O48": [6.84, 8.27, 8.4], "O49": [9.11, 9.2, 10.77], "O50": [0.48, 5.01, 5.13], "O52": [5.8, 9.85, 1.63], "O56": [1.17, 8.26, 9.09], "O62": [5.75, 10.69, 7.56], "O64": [6.05, 2.21, 3.28], "O65": [7.81, 0.99, 7.73], "O66": [9.26, 9.51, 8.21], "O68": [8.94, 3.27, 8.96], "O69": [8.13, 0.75, 4.05], "O70": [10.38, 9.07, 2.75], "O72": [7.76, 10.07, 6.35], "Ti75": [0.59, 5.41, 10.99], "Ti78": [5.68, 0.41, 0.17], "Ti79": [4.93, 5.82, 3.8], "Ti83": [4.49, 8.25, 1.43], "Ti84": [1.86, 1.29, 3.97], "Ti85": [0.92, 6.49, 8.29], "Ti86": [2.79, 9.33, 8.91], "Ti87": [7.35, 10.01, 8.35], "Ti88": [0.47, 3.49, 6.46], "Ti89": [2.51, 10.53, 1.12], "Ti90": [1.5, 9.15, 3.61], "Ti92": [1.47, 10.38, 6.36], "Ti94": [-0.04, 9.68, 9.59], "Ti99": [9.86, -0.22, 1.28], "Ti100": [5.98, 9.88, 5.71], "Ti101": [9.42, 9.07, 6.35], "Ti102": [9.97, 3.27, 2.23], "Ti105": [2.05, 5.69, 4.3], "Ti107": [7.49, 8.95, 0.88], "Ti108": [10.36, 2.29, 9.74], "N109": [1.4, 10.66, 8.41]}}, {"charge": "−2", "unpaired_electrons": 1, "carriers": "on or beside the defect", "formation_energy_in_hse06_ev": 9.9, "formation_energy_in_r2scan_ev": 8.1, "correction_included_in_hse06_ev": -0.06, "bonds_of_the_added_N": "O at 1.40, Ti at 1.96, Ti at 2.01, Ti at 2.09 Å", "new_bonds_between_anions": ["O12–N109 at 1.40 Å"], "atoms_with_most_spin": [{"atom": "Ti92", "spin": 0.48, "from_the_added_atom_angstrom": 2.1, "bonds": "O at 1.95, O at 1.96, O at 1.96, O at 2.00, O at 2.01, N at 2.09 Å"}, {"atom": "Ti101", "spin": 0.25, "from_the_added_atom_angstrom": 3.6, "bonds": "O at 1.91, O at 1.93, O at 1.94, O at 1.96, O at 1.96, O at 1.97 Å"}], "unpaired_electrons_tried_in_either_method": [1], "starts": {"HSE06": 2, "r²SCAN": 23}, "largest_force_ev_per_angstrom": 0.018, "relaxed_positions_of_atoms_that_moved_over_0.15_angstrom": {"O1": [6.9, 10.43, 10.12], "O4": [4.11, 7.84, 8.68], "O7": [2.39, 10.42, 4.7], "O9": [1.03, 9.77, 0.42], "O10": [3.07, 9.15, 2.38], "O12": [2.66, 11.28, 8.62], "O13": [1.35, 10.98, 2.63], "O14": [10.59, 5.07, 2.22], "O15": [5.04, 8.42, 5.84], "O17": [10.35, 3.71, 11.04], "O18": [1.55, 1.36, -0.01], "O19": [10.34, 5.02, 7.46], "O21": [10.07, 7.39, 7.07], "O22": [0.83, 2.5, 8.14], "O24": [3.56, 6.51, 4.99], "O27": [0.62, 2.52, 3.51], "O28": [9.76, 5.95, 9.68], "O29": [2.85, 9.11, 7.03], "O30": [0.34, 6.92, 0.84], "O32": [8.23, 3.6, 2.6], "O34": [9.65, 1.43, 1.64], "O35": [2.2, 6.5, 7.06], "O36": [9.7, 0.64, 9.98], "O38": [3.85, 0.77, 0.68], "O39": [1.77, 5.62, 9.62], "O40": [3.62, 9.58, 10.65], "O41": [3.2, 4.99, 3.1], "O42": [10.05, 10.98, 6.24], "O43": [1.61, 1.31, 5.89], "O44": [0.59, 8.89, 5.28], "O45": [6.69, 2.07, 5.81], "O46": [3.38, 2.08, 3.84], "O48": [6.82, 8.27, 8.39], "O49": [9.15, 9.24, 10.79], "O50": [0.49, 5.01, 5.12], "O56": [1.21, 8.22, 9.12], "O61": [6.03, 7.7, 0.21], "O62": [5.73, 10.69, 7.55], "O64": [6.01, 2.21, 3.26], "O65": [7.79, 1.0, 7.72], "O66": [9.2, 9.52, 8.25], "O68": [8.93, 3.27, 8.95], "O69": [8.11, 0.77, 4.04], "O70": [10.38, 9.05, 2.7], "O72": [7.75, 10.09, 6.36], "Ti75": [0.59, 5.39, 10.99], "Ti78": [5.67, 0.39, 0.17], "Ti79": [4.93, 5.82, 3.79], "Ti83": [4.51, 8.26, 1.45], "Ti84": [1.85, 1.28, 4.0], "Ti85": [0.93, 6.47, 8.29], "Ti86": [2.82, 9.3, 8.92], "Ti87": [7.32, 10.0, 8.35], "Ti88": [0.47, 3.49, 6.42], "Ti89": [2.51, 10.52, 1.12], "Ti90": [1.48, 9.16, 3.61], "Ti92": [1.44, 10.32, 6.39], "Ti94": [0.04, 9.72, 9.48], "Ti99": [9.86, -0.25, 1.24], "Ti100": [5.99, 9.88, 5.71], "Ti102": [9.96, 3.24, 2.22], "Ti105": [2.06, 5.7, 4.3], "Ti107": [7.56, 8.95, 0.88], "Ti108": [10.37, 2.3, 9.73], "N109": [1.42, 10.66, 8.45]}}, {"charge": "−3", "unpaired_electrons": 0, "lowest_of_the_charges_tried_at_fermi_levels": "above 3.00 eV", "formation_energy_in_hse06_ev": 12.27, "formation_energy_in_r2scan_ev": 9.65, "correction_included_in_hse06_ev": 0.07, "bonds_of_the_added_N": "Ti at 1.84, Ti at 1.88, Ti at 2.00 Å", "other_minima": [{"uncorrected_energy_over_this_in_hse06_ev": 1.78, "unpaired_electrons": 0}], "unpaired_electrons_tried_in_either_method": [0, 2], "starts": {"HSE06": 2, "r²SCAN": 13}, "largest_force_ev_per_angstrom": 0.04, "relaxed_positions_of_atoms_that_moved_over_0.15_angstrom": {"O1": [6.84, 10.43, 10.08], "O4": [4.14, 7.97, 8.65], "O6": [2.34, 3.59, 6.48], "O7": [2.38, 10.42, 4.69], "O9": [0.97, 9.74, 0.44], "O10": [3.03, 9.15, 2.41], "O12": [3.36, 11.39, 8.65], "O13": [1.33, 10.97, 2.63], "O14": [10.58, 5.06, 2.22], "O15": [5.07, 8.43, 5.83], "O17": [10.37, 3.69, 11.05], "O18": [1.56, 1.32, -0.01], "O19": [10.37, 4.98, 7.49], "O21": [10.08, 7.34, 7.04], "O22": [0.88, 2.41, 8.19], "O24": [3.56, 6.55, 4.99], "O27": [0.63, 2.5, 3.48], "O28": [9.72, 5.94, 9.7], "O29": [2.87, 9.22, 6.96], "O30": [0.31, 6.92, 0.85], "O32": [8.23, 3.61, 2.58], "O34": [9.64, 1.44, 1.63], "O35": [2.24, 6.54, 7.07], "O36": [9.67, 0.59, 10.01], "O38": [3.84, 0.78, 0.72], "O39": [1.74, 5.55, 9.62], "O40": [3.56, 9.58, 10.69], "O41": [3.2, 5.0, 3.12], "O42": [10.02, 10.93, 6.16], "O43": [1.63, 1.3, 5.89], "O44": [0.62, 8.88, 5.37], "O45": [6.72, 2.07, 5.8], "O46": [3.39, 2.09, 3.83], "O48": [6.82, 8.27, 8.37], "O49": [9.01, 9.12, 10.7], "O50": [0.53, 5.0, 5.14], "O56": [1.24, 8.15, 9.14], "O57": [5.74, 1.87, 9.42], "O58": [9.54, 2.62, 5.91], "O62": [5.77, 10.71, 7.5], "O64": [6.02, 2.23, 3.25], "O65": [7.82, 0.99, 7.71], "O66": [9.18, 9.43, 8.19], "O68": [8.95, 3.24, 8.96], "O69": [8.11, 0.78, 4.0], "O70": [10.34, 9.05, 2.75], "O72": [7.76, 10.06, 6.33], "Ti75": [0.56, 5.39, 10.98], "Ti77": [8.48, 1.21, 5.85], "Ti78": [5.64, 0.4, 0.15], "Ti79": [4.93, 5.86, 3.79], "Ti83": [4.45, 8.3, 1.39], "Ti84": [1.86, 1.27, 3.98], "Ti85": [0.97, 6.51, 8.3], "Ti86": [2.89, 9.65, 8.78], "Ti87": [7.36, 10.0, 8.34], "Ti88": [0.58, 3.45, 6.52], "Ti89": [2.47, 10.52, 1.11], "Ti90": [1.46, 9.16, 3.63], "Ti92": [1.39, 10.43, 6.42], "Ti94": [0.06, 9.57, 9.48], "Ti97": [2.82, 2.09, 7.59], "Ti99": [9.83, -0.24, 1.24], "Ti100": [6.0, 9.89, 5.69], "Ti101": [9.43, 9.05, 6.36], "Ti102": [9.96, 3.25, 2.22], "Ti105": [2.07, 5.72, 4.32], "Ti107": [7.49, 8.91, 0.84], "Ti108": [10.35, 2.24, 9.76], "N109": [1.13, 10.46, 8.28]}}]}